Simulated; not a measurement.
{"property": "hyperfine couplings of a paramagnetic defect, as ESR and ENDOR would see them", "host": "silicon", "formula": "Si", "defect": "Au on a site of Si next to Sn on a site of Si", "symbol": "Au_Si–Sn_Si", "charge": 0, "spin_S": "1/2", "method": "Every coupling is calculated by DFT, and not measured, in the plane-wave PAW program VASP 6.6.1 (a patched build), with the tensors as in Szász, Hornos, Marsman and Gali (Phys. Rev. B 88, 075202). Each is under its method's name: the screened hybrid HSE06; DD-PBE0, an unscreened hybrid with a share of 1/ε∞ = 0.089 of exact exchange (with ε∞ from HSE06 in our DFT code); the meta-GGA r²SCAN; or the GGA PBEsol. With less exact exchange a trapped carrier tends to spread further. The cell has 216 sites, on r²SCAN's lattice from our DFT code, with the Γ point alone, a cutoff of 400 eV and the PAW files Au, Si_GW and Sn_d_GW. The starting structure and the spin came from an earlier search over sites, shapes and spins, in r²SCAN and HSE06 in our DFT code. That state was first relaxed more tightly in HSE06 in that program. HSE06 relaxed it at that spin, aiming at forces under 0.05 eV/Å. Each method was then made self-consistent at that one structure and spin, from HSE06's orbitals. To show the one k-point's error, which is probably smaller in the hybrids, PBEsol was also run on a 2×2×2 Monkhorst–Pack mesh. The contact term includes VASP's perturbative term for the core's polarisation at Au, which VASP finds with a GGA's potential in every method. It leaves out the frozen core's polarisation at Si and Sn. No quadrupole coupling is given for Au, as the field gradient there depends too much on the PAW file or on spin–orbit coupling. The calculation is scalar-relativistic, with no spin–orbit coupling, and so has no g shift and no orbital term. It has no vibrations either. Nuclear spins, moments and abundances are from EasySpin's table, after Stone (IAEA INDC(NDS)-0658 and 0650).", "lab_check": "For transition-metal guests' own nuclei, the method missed its check against 28 measured couplings: HSE06's median error in a coupling's size was 39%, with 8 within 30%. DD-PBE0's was 39%, r²SCAN's 51% and PBEsol's 48%. Even the 16 d³ and d⁵ ions of V to Fe, which have little orbital moment, were all too small in size in HSE06, by 30 to 57%. The 5 d⁷ and d⁸ ions of Co, Ni and Cu, whose orbital term is left out, were all too large, by 15 to 216%. For nuclei other than transition-metal guests' own, the method passed its check against 73 measured couplings of 45 centres: HSE06's median error in a coupling's size was 7%, with 65 within 30%. DD-PBE0's was 7%, r²SCAN's 10% and PBEsol's 19%. HSE06's median error in 16 measured quadrupole couplings' sizes was 8%, and 58 of 71 centres had the point group of their source's model. Signs weren't checked, and many of the measured values were read from abstracts or from others' tables. Another 8 measured centres have no finished calculation.", "known_error": "In tests in HSE06 on a few centres, the largest coupling of the atom with the most spin changed by up to 7% in a cell twice as large (5 centres, in SiC, AlN, Si₃N₄ and HfO₂), by up to 3% with a higher cutoff and finer grids (9 centres), and by under 1% when relaxed further (10). In the first two of those tests, weaker couplings changed by up to 11% and 6%. All of those were at the Γ point. For five more centres in smaller cells of InGaZnO₄, In₂O₃ and ZnO, three of them at a mean-value point, the higher cutoff and finer grids changed none by over 4%. In narrower gaps the spin reaches further, and the errors are larger: for Se⁺ in Si, in PBEsol, 512 sites on a mesh changed the nearest Si's coupling by about 20%, and a weaker one by over a factor of two. Each PAW file was tested on a few small radicals or free ions, against all-electron X2C in PySCF in the same functional, with the coupling's operator by our own code. Each isotope below has VASP's error in a for the worst test with s-like spin, and for the worst with pure p or d spin, whose a comes from polarisation alone, where there was such a test. Those errors are percentages of the all-electron HSE06 value, and a positive one lies on the side away from zero. With p or d spin, much of r²SCAN's and PBEsol's difference from HSE06 in a is this error in the core's treatment, so b and the atoms' spins compare the functionals more fairly. The field gradients weren't tested in that way. Quadrupole couplings of B, Zn, Ga, Ge and In may be somewhat off. Searching 61 defects again, with three times the random moves, found a lower state at 7 of their 183 stable charges (4%).", "definitions": "Couplings are for H = S·A·I, with the state's whole spin S, and include the sign of the isotope's magnetic moment. The isotropic part a is the contact term. The axial part b is half of the dipolar principal value of largest size, so an axial tensor has a + 2b along its axis and a − b across it. At g = 2, 28.0 MHz splits a line by 1 mT. Vzz is the electric field gradient's principal value of largest size, and η is |Vxx − Vyy|/|Vzz|. In the methods other than HSE06, b and Vzz are from the principal values whose axes lie nearest to HSE06's. An atom's spin is the net spin, in electrons, of all the space that is nearer to it than to any other atom, so a vacancy's is shared among its neighbours. The parts by angular momentum are those within its PAW sphere, which misses much of a diffuse orbital and can take in some of a neighbour's. Places are in Å from the defect's middle. They and the axes are in the Cartesian frame of the primitive cell below. A small v is a vacancy.", "notes": ["Another state, with S = 3/2, was relaxed too, and in HSE06 lies 0.17 eV above this one.", "In PBEsol on the mesh a level is partly filled, or a filled one lies above an empty one, so there the state isn't a gapped ground state at this spin.", "Spin lies in the d shell of Au. Except in high-spin d⁵ and octahedral d³, the missing orbital term can change its couplings by up to a factor of three, or even their sign.", "The energy changes little in HSE06 as the spin is shared otherwise among its atoms, so a real centre may share it otherwise, or show an average."], "structure_in_HSE06": {"in_words": "One Au lies 0.38 Å from a 4-fold site of Si, with 3 Si at 2.37 to 2.43 Å and 1 Sn at 2.67 Å. One Sn lies on a 4-fold site of Si, with 3 Si at 2.54 to 2.55 Å and 1 Au at 2.67 Å. Those two atoms are 2.67 Å apart.", "atoms_as_element_x_y_z_spin": ["Au -0.80 0.76 0.75 0.18", "Sn 0.80 -0.76 -0.75 0.01", "Si -1.83 2.07 -0.93 0.05", "Si -1.83 -0.93 2.06 0.05", "Si 0.90 1.98 1.98 0.28", "Si -0.67 -2.22 -2.22 0.03", "Si 2.27 -2.20 0.75 0.00", "Si 2.27 0.75 -2.20 0.00"]}, "spin_on_all_atoms_by_element": {"HSE06": {"Au": 0.18, "Si": 0.81, "Sn": 0.01}, "DD-PBE0": {"Au": 0.16, "Si": 0.82, "Sn": 0.02}, "r²SCAN": {"Au": 0.17, "Si": 0.82, "Sn": 0.01}, "PBEsol": {"Au": 0.15, "Si": 0.83, "Sn": 0.02}, "PBEsol on the mesh": {"Au": 0.15, "Si": 0.82, "Sn": 0.03}}, "isotopes": {"¹¹⁹Sn": {"I": "1/2", "γ/2π_MHz/T": -15.966, "natural_abundance_percent": 8.59, "tests_on_radicals": {"with s-like spin": {"all_electron_a_in_HSE06_MHz": -4108, "VASP's_error_percent": {"HSE06": -2, "r²SCAN": -3, "PBEsol": 4}}, "with pure p spin": {"all_electron_a_in_HSE06_MHz": -1134, "VASP's_error_percent": {"HSE06": -9, "r²SCAN": -22, "PBEsol": 8}}, "VASP's_error_in_b_in_HSE06_percent": 0}}, "¹⁹⁷Au": {"I": "3/2", "γ/2π_MHz/T": 0.741, "Q_barn": 0.547, "natural_abundance_percent": 100.0, "tests_on_radicals": {"with pure d spin": {"all_electron_a_in_HSE06_MHz": -179, "VASP's_error_percent": {"HSE06": -9, "PBEsol": 14}}, "with s-like spin": {"all_electron_a_in_HSE06_MHz": 2786, "VASP's_error_percent": {"HSE06": 5, "r²SCAN": 8, "PBEsol": 12}}, "VASP's_error_in_b_in_HSE06_percent": 25}}, "²⁹Si": {"I": "1/2", "γ/2π_MHz/T": -8.465, "natural_abundance_percent": 4.6832, "tests_on_radicals": {"with s-like spin": {"all_electron_a_in_HSE06_MHz": -416, "VASP's_error_percent": {"HSE06": 1, "r²SCAN": -5, "PBEsol": 2}}, "with pure p spin": {"all_electron_a_in_HSE06_MHz": -145, "VASP's_error_percent": {"HSE06": 3, "r²SCAN": -15, "PBEsol": 8}}, "VASP's_error_in_b_in_HSE06_percent": -1}}}, "about_the_shells": "No symmetry was imposed on the runs. The approximate point group has those of the crystal's operations that keep the nearby atoms within 0.07 Å (0.2 Å in a flexible network, if its bonds match), and the main spins and their couplings within 15%, in HSE06 or on a mesh if one was run. Spins and tensors are averaged over it, since the supercell and its k-point often have less symmetry than the defect. Where they split like nuclei by more than that, the group found is too low. A shell is the nuclei of one element that lie about as far from the defect's middle and whose principal values match within about 5% of the largest, by symmetry or by chance. Its values are their mean, and its place, neighbours and axis are those of one of them. Only the defect's own atoms, those with the most spin and the most strongly coupled are given, and none that lies nearly as close to the defect's image in the next cell. The values are for one frozen structure, whose spin can be gathered on fewer atoms than ESR finds. A real centre that hops or tunnels between like distortions shows their average, and one on another of the host's sites may differ.", "approximate_point_group": "Cs", "shells": [{"nucleus": "¹¹⁹Sn", "count": 1, "role": "the defect's own", "caution": "Some of these results are doubtful; see the notes after them.", "place_Å": "0.80 -0.76 -0.75", "from_the_nearest_atom_with_the_most_spin_Å": 3.87, "neighbours": "3 Si at 2.54 to 2.55 Å and 1 Au at 2.67 Å", "spin_on_each_atom": {"HSE06": 0.015, "DD-PBE0": 0.017, "r²SCAN": 0.014, "PBEsol": 0.019, "PBEsol on the mesh": 0.03}, "spin_in_its_sphere_in_HSE06": {"p": 0.005, "d": 0.005}, "isotropic_a_MHz": {"HSE06": 30.9, "DD-PBE0": 20.8, "r²SCAN": 37.5, "PBEsol": 11.0, "PBEsol on the mesh": -73.4}, "axial_b_MHz": {"HSE06": -17.6, "DD-PBE0": -18.2, "r²SCAN": -17.3, "PBEsol": -19.0, "PBEsol on the mesh": -25.2}, "principal_values_in_HSE06_MHz": [55.5, 41.4, -4.38], "axis_of_b_in_HSE06": "0.01 0.71 0.71", "notes_on_the_results": {"caution": ["Between the one k-point and the mesh, PBEsol differs by over a third in this shell's largest hyperfine coupling, so every method is rough there."]}}, {"nucleus": "¹⁹⁷Au", "count": 1, "role": "the defect's own", "place_Å": "-0.80 0.76 0.75", "from_the_nearest_atom_with_the_most_spin_Å": 2.43, "neighbours": "3 Si at 2.37 to 2.43 Å and 1 Sn at 2.67 Å", "spin_on_each_atom": {"HSE06": 0.176, "DD-PBE0": 0.164, "r²SCAN": 0.166, "PBEsol": 0.146, "PBEsol on the mesh": 0.151}, "spin_in_its_sphere_in_HSE06": {"s": -0.002, "p": 0.082, "d": 0.037}, "isotropic_a_MHz": {"HSE06": -29.7, "DD-PBE0": -21.5, "r²SCAN": -31.1, "PBEsol": -9.46, "PBEsol on the mesh": -10.9}, "core's_part_of_a_in_HSE06_MHz": -4.13, "axial_b_MHz": {"HSE06": 19.7, "DD-PBE0": 18.0, "r²SCAN": 18.5, "PBEsol": 15.7, "PBEsol on the mesh": 15.3}, "principal_values_in_HSE06_MHz": [-51.8, -47.0, 9.7], "axis_of_b_in_HSE06": "0.71 0.49 0.49"}, {"nucleus": "²⁹Si", "count": 1, "role": "the one with the most spin in HSE06", "place_Å": "0.90 1.98 1.98", "neighbours": "3 Si at 2.34 to 2.36 Å and 1 Au at 2.43 Å", "spin_on_each_atom": {"HSE06": 0.276, "DD-PBE0": 0.248, "r²SCAN": 0.261, "PBEsol": 0.21, "PBEsol on the mesh": 0.21}, "spin_in_its_sphere_in_HSE06": {"s": 0.018, "p": 0.107}, "isotropic_a_MHz": {"HSE06": -145, "DD-PBE0": -125, "r²SCAN": -145, "PBEsol": -107, "PBEsol on the mesh": -115}, "axial_b_MHz": {"HSE06": -34.2, "DD-PBE0": -30.8, "r²SCAN": -32.0, "PBEsol": -26.1, "PBEsol on the mesh": -25.6}, "principal_values_in_HSE06_MHz": [-214, -111, -111], "axis_of_b_in_HSE06": "0.58 0.57 0.57"}, {"nucleus": "²⁹Si", "count": 2, "place_Å": "-3.23 -2.15 0.63", "from_the_nearest_atom_with_the_most_spin_Å": 6.01, "neighbours": "4 Si at 2.35 to 2.37 Å", "spin_on_each_atom": {"HSE06": 0.036, "DD-PBE0": 0.035, "r²SCAN": 0.035, "PBEsol": 0.034, "PBEsol on the mesh": 0.034}, "spin_in_its_sphere_in_HSE06": {"s": 0.003, "p": 0.012, "d": 0.002}, "isotropic_a_MHz": {"HSE06": -21.5, "DD-PBE0": -19.9, "r²SCAN": -24.6, "PBEsol": -19.3, "PBEsol on the mesh": -23.1}, "axial_b_MHz": {"HSE06": -4.36, "DD-PBE0": -4.26, "r²SCAN": -4.34, "PBEsol": -3.94, "PBEsol on the mesh": -3.82}, "principal_values_in_HSE06_MHz": [-30.2, -17.5, -16.7], "axis_of_b_in_HSE06": "0.59 0.59 0.55"}, {"nucleus": "²⁹Si", "count": 1, "place_Å": "0.86 4.68 4.68", "from_the_nearest_atom_with_the_most_spin_Å": 3.82, "neighbours": "4 Si at 2.36 Å", "spin_on_each_atom": {"HSE06": 0.029, "DD-PBE0": 0.029, "r²SCAN": 0.029, "PBEsol": 0.029, "PBEsol on the mesh": 0.03}, "spin_in_its_sphere_in_HSE06": {"s": 0.002, "p": 0.011, "d": 0.001}, "isotropic_a_MHz": {"HSE06": -19.2, "DD-PBE0": -18.0, "r²SCAN": -21.4, "PBEsol": -17.7, "PBEsol on the mesh": -24.7}, "axial_b_MHz": {"HSE06": -3.95, "DD-PBE0": -3.92, "r²SCAN": -3.95, "PBEsol": -3.83, "PBEsol on the mesh": -3.68}, "principal_values_in_HSE06_MHz": [-27.1, -15.6, -15.0], "axis_of_b_in_HSE06": "0.56 0.59 0.59"}, {"nucleus": "²⁹Si", "count": 2, "place_Å": "3.59 4.69 1.95", "from_the_nearest_atom_with_the_most_spin_Å": 3.81, "neighbours": "4 Si at 2.36 Å", "spin_on_each_atom": {"HSE06": 0.028, "DD-PBE0": 0.028, "r²SCAN": 0.028, "PBEsol": 0.027, "PBEsol on the mesh": 0.027}, "spin_in_its_sphere_in_HSE06": {"s": 0.002, "p": 0.011, "d": 0.001}, "isotropic_a_MHz": {"HSE06": -18.7, "DD-PBE0": -17.6, "r²SCAN": -21.8, "PBEsol": -17.3, "PBEsol on the mesh": -20.5}, "axial_b_MHz": {"HSE06": -3.85, "DD-PBE0": -3.81, "r²SCAN": -3.9, "PBEsol": -3.6, "PBEsol on the mesh": -3.31}, "principal_values_in_HSE06_MHz": [-26.4, -15.1, -14.6], "axis_of_b_in_HSE06": "0.59 0.60 0.54"}, {"nucleus": "²⁹Si", "count": 1, "place_Å": "-0.67 -2.22 -2.22", "from_the_nearest_atom_with_the_most_spin_Å": 6.14, "neighbours": "3 Si at 2.34 to 2.36 Å and 1 Sn at 2.54 Å", "spin_on_each_atom": {"HSE06": 0.032, "DD-PBE0": 0.032, "r²SCAN": 0.032, "PBEsol": 0.03, "PBEsol on the mesh": 0.034}, "spin_in_its_sphere_in_HSE06": {"s": 0.001, "p": 0.013}, "isotropic_a_MHz": {"HSE06": -9.81, "DD-PBE0": -8.24, "r²SCAN": -12.1, "PBEsol": -6.62, "PBEsol on the mesh": -11.3}, "axial_b_MHz": {"HSE06": -4.33, "DD-PBE0": -4.35, "r²SCAN": -4.39, "PBEsol": -4.15, "PBEsol on the mesh": -4.3}, "principal_values_in_HSE06_MHz": [-18.5, -5.58, -5.38], "axis_of_b_in_HSE06": "0.55 0.59 0.59"}, {"nucleus": "²⁹Si", "count": 2, "place_Å": "-1.83 -0.93 2.06", "from_the_nearest_atom_with_the_most_spin_Å": 4.0, "neighbours": "3 Si at 2.30 to 2.38 Å and 1 Au at 2.37 Å", "spin_on_each_atom": {"HSE06": 0.051, "DD-PBE0": 0.048, "r²SCAN": 0.048, "PBEsol": 0.045, "PBEsol on the mesh": 0.043}, "spin_in_its_sphere_in_HSE06": {"s": 0.001, "p": 0.015, "d": 0.003}, "isotropic_a_MHz": {"HSE06": -2.92, "DD-PBE0": -2.08, "r²SCAN": -2.57, "PBEsol": -2.92, "PBEsol on the mesh": -4.15}, "axial_b_MHz": {"HSE06": -5.35, "DD-PBE0": -4.92, "r²SCAN": -5.01, "PBEsol": -4.36, "PBEsol on the mesh": -4.02}, "principal_values_in_HSE06_MHz": [-13.6, 3.05, 1.83], "axis_of_b_in_HSE06": "0.67 0.66 -0.35"}], "agreement_between_methods": {"about": "Each is against HSE06. The overlap is 1 − Σ|s − s′|/Σ(|s| + |s′|) over all atoms, and is 1 where their spins are the same. The counts and the mean are over the shells above that have a principal value of 5 MHz or more in HSE06, and the mean is of the changes' sizes, in the principal value whose axis lies nearest to that of HSE06's largest.", "DD-PBE0": {"overlap_of_the_atoms'_spins": 0.95, "shells_with_the_same_sign_of_a": "8 of 8", "same_strongest_shell": true, "mean_change_in_the_largest_principal_value_percent": 11}, "r²SCAN": {"overlap_of_the_atoms'_spins": 0.96, "shells_with_the_same_sign_of_a": "8 of 8", "same_strongest_shell": true, "mean_change_in_the_largest_principal_value_percent": 8}, "PBEsol": {"overlap_of_the_atoms'_spins": 0.89, "shells_with_the_same_sign_of_a": "8 of 8", "same_strongest_shell": true, "mean_change_in_the_largest_principal_value_percent": 22}}, "host_crystal": {"space_group": "Fd-3m", "primitive_cell_Å": ["0.0000 2.7221 -2.7221", "-2.7221 -2.7221 0.0000", "0.0000 2.7221 2.7221"], "supercell_matrix": [[-3, -6, -3], [-3, 0, 3], [-3, 0, -3]], "nearest_image_Å": 16.3}, "run_times": ["a rough start in PBEsol or PBEsol+U, an HSE06 relaxation, and the couplings in HSE06 and then in the three other methods, and in PBEsol on a mesh, in VASP (216 atoms): 5,299 s on 32 vCPUs (Intel Xeon).", "a rough start in PBEsol or PBEsol+U and an HSE06 relaxation of the other state, in VASP (216 atoms): 1,414 s on 32 vCPUs (Intel Xeon)."]}